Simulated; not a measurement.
{"formula": "ScIrBi", "space_group": "F-43m", "property": "Bader charges", "method": {"name": "r²SCAN, with Bader's analysis of the density", "program": "our DFT code", "known_error": "In our tests on over 100 crystals, our DFT code's and VASP's mean charges of an element differed by 0.01 e in the median, and by about 0.3 e at most, in perchlorates, where our DFT code's match a calculation with all the electrons."}, "notes": ["A Bader charge is not an oxidation state: in a salt it's usually smaller, and in an alloy it also counts how the atoms share the space.", "Our own script averages the atoms' charges, and gives any maximum of the density on a bond between two like atoms of a non-metal or metalloid to those atoms.", "Electrons between the atoms, as in an electride, count as an atom's unless the density has a maximum there.", "The values leave out spin–orbit coupling."], "values": {"mean_charges_e": {"Sc": 1.62, "Ir": -1.64, "Bi": 0.02}, "mean_basin_volumes_Å3": {"Sc": 11.6, "Ir": 27.8, "Bi": 27.4}}, "structure": {"cell": {"a": 6.441}, "sites": [["Sc", "4a", 0, 0, 0], ["Ir", "4c", 0.25, 0.25, 0.25], ["Bi", "4b", 0.5, 0.5, 0.5]], "relaxed_in": "r²SCAN", "starting_structure": "a calculated one from the Open Quantum Materials Database"}, "ground_state": {"method": "r²SCAN", "program": "our DFT code", "energy_above_hull_meV_per_atom": 54, "magnetic_order": "none"}, "run_times": {"this_property": ["Our DFT code, r²SCAN single point with Bader charges (3 atoms, 15×15×15 k-mesh): 11 s on 4 vCPUs (AMD EPYC)."]}}